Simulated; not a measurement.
{"film": "amorphous In–Ga oxide (In:Ga = 1:2)", "defect": "one H in an oxygen vacancy", "method": "Plane-wave PAW DFT in VASP 6.6.1, with the potentials In_d, Ga_d_GW, Zn, O and H, at 450 eV, in a periodic amorphous cell of about 72 metal atoms, made self-consistent at the one k-point (¼, ¼, ¼). Each run begins with a rough one in PBEsol, which in a charged cell gives a BRMIX warning, as it starts from neutral atoms. Every run is a single point at a structure that r²SCAN relaxed in our DFT code, in a cell that a learned potential had quenched. A defect's structure is a minimum from a search about one site. It needn't be the lowest there, nor its charge the stable one. The cell has one defect for about 100 O, and a uniform background cancels any charge. Its O are matched to the perfect film's by the least movement, which also names any vacant site, and a distance from the defect is from the nearest of that site and its H. r²SCAN and LAK are meta-GGAs, and HSE06 is a screened hybrid. A quadrupole coupling, as NMR sees it, is C_Q = eQV_zz/h, where V_zz is the largest principal value in size of the electric field gradient at the nucleus, with the atoms at rest and no spin. η is that tensor's asymmetry, from 0 to 1, and near 1 the sign of C_Q means little. Q is 2.85783 for ²H, −25.58 for ¹⁷O, 772 for ¹¹⁵In, 107 for ⁷¹Ga and 122 for ⁶⁷Zn, in mb (Pyykkö, Mol. Phys. 116, 1328, 2018), the last good to 8%. The cores are frozen, so their polarisation is left out. The atoms described are any H, any hydroxyl's O, the nearest metal to any H on metal and, where electrons are trapped, the nearby metal or pair of metals whose spheres gain most s electrons in r²SCAN. Beside an H, those must also match the metals that hold the electrons in our DFT code. If that leaves no O or no metal, the most changed one is added, which is that within 4 Å whose 1s level the defect moves most, up or down. In, Ga and Zn count as bonded to O within 2.65, 2.35 and 2.5 Å, and to H within 2.45, 2.2 and 2.25, and H to O within 1.3.", "film's_making": "The film is modelled by 8 cubic, periodic and stoichiometric cells of 180 atoms, with no surface and no hydrogen of their own. A learned potential cooled each from a melt, at 10 K/ps from 1,900 to 700 K, at no pressure. r²SCAN relaxed the cells to zero pressure, though a cube keeps a shear stress of about 1 GPa, and aged them: it put a vacancy (neutral, and +2) or a proton at each O, or a hydride beside each metal atom, relaxed, undid that and relaxed again, and kept any form that was over 0.04 eV lower with no O–O or metal–metal bond. A wider search can still find lower ones. A sputtered or ALD film isn't made so, and its structure may differ.", "known_errors": "Against PySCF's r²SCAN with all electrons in 11 small molecules, the gradients at In, Ga and Zn were on average 10 to 12% too small with the usual potentials, and 2 to 4% with semicore ones, which free the next s and p shells. With either they were about 4% too small at O, and 3% too large at H. In four cells of amorphous InGaZnO₄, semicore potentials raised In's by 10%, Ga's by 9% and Zn's by 4%. No value here is corrected for that. In five defects' cells with the usual potentials, a cutoff of 600 eV or four k-points moved an element's in r²SCAN by under 1% on average. No larger cell was tried, and no second code has repeated a film.", "lab_check": "Against seven measured couplings of Zn, Ga and O in crystalline oxides and hydroxides, r²SCAN's median miss was 20%, which misses our bar of 15%, LAK's 20% and HSE06's 18%. r²SCAN's were 20 to 26% too small at three Ga, 43% at the one Zn, and up to 17% too large at three O. With semicore potentials, which we tried afterwards, its median miss was 18%. We found none at In or H, or in a film.", "series": "Quadrupole couplings: single H atoms in oxygen vacancies in amorphous In–Ga oxide (In:Ga = 1:2)", "cell": {"name": "cell 8, site 115", "atoms_with_no_defect": "In24 Ga48 O108", "side_Å": 13.18, "film's_density_g/cm³": 5.82}, "charge": "+1", "hydrogen_is": "H on metal", "metals_about_the_vacant_site_in_the_perfect_film": "In2Ga", "atoms_within_4_Å_of_the_defect_or_described_below,_by_their_numbers_in_this_cell,_xyz_in_Å": "the vacant site: 0.03 -0.08 -0.08; H 179: 0.00 0.00 0.00; Ga 59: 0.68 1.25 0.77; In 19: -1.80 -1.10 0.06; In 3: 0.60 -1.24 -2.02; O 143: -1.44 -0.66 -2.03; O 110: -0.87 -1.80 1.86; O 154: -0.61 2.52 0.92; O 133: -0.41 -2.76 -0.79; O 136: 2.46 -1.06 -1.13; O 139: 2.19 1.82 -0.24; O 172: 1.41 0.86 2.38; O 150: 1.37 0.96 -2.63; Ga 64: 3.13 0.65 -1.34; O 149: -3.29 0.33 0.99; Ga 33: 0.23 -3.25 1.38; O 83: -1.23 2.49 -2.17; O 93: 1.99 -3.06 0.86; Ga 63: 0.48 2.60 -2.63; In 12: -2.58 2.29 1.65", "nuclei": [{"nucleus": "²H of atom 179", "is": "an H on metal", "neighbours_(and_how_many_O_each_metal_has)": "Ga at 1.62 Å (3 O), In at 2.11 Å (5 O), In at 2.44 Å (5 O); nearest O at 2.58 and 2.73 Å", "C_Q_MHz": {"r²SCAN": 0.076, "LAK": 0.079, "HSE06": 0.077}, "η": {"r²SCAN": 0.3, "LAK": 0.3, "HSE06": 0.31}}, {"nucleus": "¹⁷O of atom 143", "is": "the most changed O within 4 Å", "neighbours_(and_how_many_O_each_metal_has)": "Ga at 1.83 Å (4 O), In at 2.12 Å (5 O), In at 2.17 Å (5 O)", "from_the_defect_Å": 2.51, "in_the_perfect_film": "Ga at 1.78 Å (4 O), In at 2.12 Å (6 O), In at 2.22 Å (6 O)", "moved_from_there_Å": 0.16, "in_the_perfect_film_in_r²SCAN": {"C_Q_MHz": 5.71, "η": 0.29}, "C_Q_MHz": {"r²SCAN": 6.34, "LAK": 6.0, "HSE06": 6.52}, "η": {"r²SCAN": 0.19, "LAK": 0.19, "HSE06": 0.21}}, {"nucleus": "⁷¹Ga of atom 59", "is": "the nearest metal to an H on metal", "neighbours": "O at 1.81, 1.82 and 1.90 Å; H at 1.62 Å; nearest metal Ga at 3.15 Å", "from_the_defect_Å": 1.62, "in_the_perfect_film": "O at 1.78, 1.81, 1.83 and 1.91 Å; nearest metal Ga at 3.13 Å", "moved_from_there_Å": 0.06, "in_the_perfect_film_in_r²SCAN": {"C_Q_MHz": 17.9, "η": 0.73}, "C_Q_MHz": {"r²SCAN": 14.4, "LAK": 14.3, "HSE06": 14.8}, "η": {"r²SCAN": 0.85, "LAK": 0.87, "HSE06": 0.88}}], "other_atoms_within_4_Å": {"columns": "the atom (and its neighbours), its distance from the defect in Å, C_Q in MHz in the perfect film in r²SCAN, the same here in r²SCAN, LAK and HSE06, and η here in r²SCAN", "rows": ["In 19 (5 O and 1 H, was 6 O) 2.10 -295 156 154 163 0.21", "In 3 (5 O and 1 H, was 6 O) 2.32 282 327 322 342 0.81", "O 110 (InGa2) 2.73 6.26 6.36 5.95 6.59 0.34", "O 154 (In2Ga) 2.75 5.90 5.94 5.57 6.16 0.42", "O 133 (In2Ga2) 2.80 -4.18 4.56 4.41 4.66 0.67", "O 136 (InGa2) 2.82 5.37 5.26 4.92 5.45 0.16", "O 139 (Ga3) 2.86 5.83 6.05 5.73 6.22 0.22", "O 172 (In2Ga) 2.90 4.91 4.74 4.30 5.02 0.52", "O 150 (InGa3) 3.06 3.13 2.98 2.80 3.13 0.42", "Ga 64 (5 O) 3.43 22.7 21.2 21.5 22.0 0.77", "O 149 (In4) 3.45 4.69 4.86 4.54 5.13 0.13", "Ga 33 (5 O) 3.49 24.3 24.5 24.8 25.2 0.64", "O 83 (Ga2) 3.53 -5.05 -5.06 -4.75 -5.24 0.95", "O 93 (In2Ga) 3.69 5.50 5.51 5.22 5.61 0.37", "Ga 63 (4 O) 3.72 22.5 21.7 21.8 22.6 0.69", "In 12 (5 O) 3.82 151 150 148 159 0.86"]}, "run_times": ["r²SCAN ground state, with core levels and field gradients, in VASP, 2 runs (180 atoms): 784 to 852 s each on 16 vCPUs (AMD EPYC, Intel Xeon).", "LAK ground state, with core levels and field gradients, in VASP (180 atoms): 830 s on 16 vCPUs (AMD EPYC).", "HSE06 ground state, with core levels and field gradients, in VASP (180 atoms): 4,307 s on 16 vCPUs (AMD EPYC)."]}